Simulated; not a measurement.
{"series": "A free film of ZrO2 with faces that come from the fluorite cube's {110}, 8 layers of cations thick, at +3% biaxial strain, bare", "what_changes": "the phase and its face", "about": "These values are gathered from the members' own records, and the series may have further members that aren't given here. A pair of members is compared in the methods that have both. The methods disagree on it if two put it in opposite orders, each by more than any stated margin, and it's otherwise too close to tell if one is within that margin. Signs are counted likewise. A percentage is null where the mean size is within the margin. Agreement between methods doesn't show that they're right.", "quantities": [{"quantity": "the mean surface energy of its two faces, in J/m²", "methods_and_checks": ["Single points, in VASP unless another code is named, on r²SCAN+rVV10 structures that the learned potential PET-MAD searched, at 0 K with static nuclei. One-shot HSE06 is HSE06's energy and levels on r²SCAN+rVV10's orbitals, without self-consistency. r²SCAN+rVV10's bare surface energies, as means over Wulff shapes, against 17 measured on oxides, nearly all by calorimetry on powders: 28% off on average (our mark is 25%), and 7 are too large in size; the changes between them are 79% off (mark 50%), and 37 of 49 go the right way. This missed our marks. The measurements disagree too: monoclinic ZrO2 has 3.45 J/m² by its heat of solution (Radha et al., 2009), and 1.93 by that of adsorbing water (Drazin and Castro, 2015). r²SCAN+rVV10's shifts of the outer atoms, against 18 from diffraction on TiO2, Al2O3, MgO and ZnO: 64% off on average (our mark is 40%), and 12 are too large in size; 16 of 18 have the right sign. This missed our marks. A search with twice the effort, from another seed, found a lower form, by over 0.02 J/m², in 0 of 40 bare films that keep their phase. The largest gain was 0.00 J/m², or 0% of their mean surface energy. The records give the forms so found, but a film with no such start may have missed as much."], "members": [{"member": "monoclinic (P2₁/c), (-101)", "r²SCAN+rVV10": 1.481, "r²SCAN": 1.301, "PBEsol": 1.178, "LDA": 1.324, "one-shot HSE06": 1.2, "HSE06": 1.2}, {"member": "monoclinic (P2₁/c), (011)", "r²SCAN+rVV10": 1.669, "r²SCAN": 1.465, "PBEsol": 1.366, "LDA": 1.546, "one-shot HSE06": 1.349, "HSE06": 1.35}, {"member": "monoclinic (P2₁/c), (110)", "r²SCAN+rVV10": 1.604, "r²SCAN": 1.4, "PBEsol": 1.288, "LDA": 1.473, "one-shot HSE06": 1.293, "HSE06": 1.292}, {"member": "polar orthorhombic (Pca2₁), (011)", "note": "It has left its phase, as it was cut."}, {"member": "polar orthorhombic (Pca2₁), (101)", "note": "A film that we count as having left this phase is 0.12 J/m² lower in r²SCAN+rVV10. Its faces have over 11 μC/cm² of uncancelled charge. Any faces with which it leaves its phase are passed over, so its faces needn't be those that it has at other thicknesses. It may be partway to the tetragonal (P4₂/nmc) phase, whose crystal, turned and evenly strained, fits its middle better than its own does: the atoms are a root-mean-square 0.27 Å off, against 0.38."}, {"member": "polar orthorhombic (Pca2₁), (110)", "r²SCAN+rVV10": 1.73, "r²SCAN": 1.512, "PBEsol": 1.395, "LDA": 1.582, "one-shot HSE06": 1.394, "HSE06": 1.393}, {"member": "tetragonal (P4₂/nmc), (100)", "note": "It has left its phase, as it was cut."}, {"member": "tetragonal (P4₂/nmc), (112)", "note": "A film that we count as having left this phase is 0.13 J/m² lower in r²SCAN+rVV10. Any faces with which it leaves its phase are passed over, so its faces needn't be those that it has at other thicknesses.", "r²SCAN+rVV10": 1.826, "r²SCAN": 1.604, "PBEsol": 1.468, "LDA": 1.66, "one-shot HSE06": 1.467, "HSE06": 1.467}], "agreement": {"margin": 0.02, "all methods": {"on_each_member's_sign": {"agree": 5, "disagree": 0}, "on_each_pair's_order": {"agree": 10, "disagree": 0}}, "r²SCAN against r²SCAN+rVV10": {"on_each_member's_sign": {"agree": 5, "disagree": 0}, "on_each_pair's_order": {"agree": 10, "disagree": 0}, "mean_difference": -0.206, "mean_absolute_difference_as_percent_of_the_mean_size": 12.4, "mean_absolute_difference_in_changes_between_members_as_percent_of_their_mean_size": 12.0}, "PBEsol against r²SCAN+rVV10": {"on_each_member's_sign": {"agree": 5, "disagree": 0}, "on_each_pair's_order": {"agree": 10, "disagree": 0}, "mean_difference": -0.323, "mean_absolute_difference_as_percent_of_the_mean_size": 19.4, "mean_absolute_difference_in_changes_between_members_as_percent_of_their_mean_size": 17.4}, "LDA against r²SCAN+rVV10": {"on_each_member's_sign": {"agree": 5, "disagree": 0}, "on_each_pair's_order": {"agree": 10, "disagree": 0}, "mean_difference": -0.145, "mean_absolute_difference_as_percent_of_the_mean_size": 8.7, "mean_absolute_difference_in_changes_between_members_as_percent_of_their_mean_size": 13.7}, "one-shot HSE06 against r²SCAN+rVV10": {"on_each_member's_sign": {"agree": 5, "disagree": 0}, "on_each_pair's_order": {"agree": 10, "disagree": 0}, "mean_difference": -0.321, "mean_absolute_difference_as_percent_of_the_mean_size": 19.3, "mean_absolute_difference_in_changes_between_members_as_percent_of_their_mean_size": 22.2}, "HSE06 against r²SCAN+rVV10": {"on_each_member's_sign": {"agree": 5, "disagree": 0}, "on_each_pair's_order": {"agree": 10, "disagree": 0}, "mean_difference": -0.322, "mean_absolute_difference_as_percent_of_the_mean_size": 19.4, "mean_absolute_difference_in_changes_between_members_as_percent_of_their_mean_size": 22.2}}}, {"quantity": "the film's energy over the compound's usual crystal, in meV per cation", "methods_and_checks": ["Single points, in VASP unless another code is named, on r²SCAN+rVV10 structures that the learned potential PET-MAD searched, at 0 K with static nuclei. One-shot HSE06 is HSE06's energy and levels on r²SCAN+rVV10's orbitals, without self-consistency. r²SCAN+rVV10's bare surface energies, as means over Wulff shapes, against 17 measured on oxides, nearly all by calorimetry on powders: 28% off on average (our mark is 25%), and 7 are too large in size; the changes between them are 79% off (mark 50%), and 37 of 49 go the right way. This missed our marks. The measurements disagree too: monoclinic ZrO2 has 3.45 J/m² by its heat of solution (Radha et al., 2009), and 1.93 by that of adsorbing water (Drazin and Castro, 2015). r²SCAN+rVV10's shifts of the outer atoms, against 18 from diffraction on TiO2, Al2O3, MgO and ZnO: 64% off on average (our mark is 40%), and 12 are too large in size; 16 of 18 have the right sign. This missed our marks. A search with twice the effort, from another seed, found a lower form, by over 0.02 J/m², in 0 of 40 bare films that keep their phase. The largest gain was 0.00 J/m², or 0% of their mean surface energy. The records give the forms so found, but a film with no such start may have missed as much."], "members": [{"member": "monoclinic (P2₁/c), (-101)", "r²SCAN+rVV10": 503.1, "r²SCAN": 444.7, "PBEsol": 428.7, "LDA": 504.6, "one-shot HSE06": 437.4, "HSE06": 437.1}, {"member": "monoclinic (P2₁/c), (011)", "r²SCAN+rVV10": 579.4, "r²SCAN": 503.3, "PBEsol": 488.9, "LDA": 576.1, "one-shot HSE06": 477.2, "HSE06": 477.0}, {"member": "monoclinic (P2₁/c), (110)", "r²SCAN+rVV10": 573.5, "r²SCAN": 495.3, "PBEsol": 479.5, "LDA": 573.0, "one-shot HSE06": 473.9, "HSE06": 472.9}, {"member": "polar orthorhombic (Pca2₁), (011)", "note": "It has left its phase, as it was cut.", "r²SCAN+rVV10": 587.4, "r²SCAN": 510.6, "PBEsol": 495.4, "LDA": 590.0, "one-shot HSE06": 495.0, "HSE06": 493.0}, {"member": "polar orthorhombic (Pca2₁), (101)", "note": "A film that we count as having left this phase is 0.12 J/m² lower in r²SCAN+rVV10. Its faces have over 11 μC/cm² of uncancelled charge. Any faces with which it leaves its phase are passed over, so its faces needn't be those that it has at other thicknesses. It may be partway to the tetragonal (P4₂/nmc) phase, whose crystal, turned and evenly strained, fits its middle better than its own does: the atoms are a root-mean-square 0.27 Å off, against 0.38.", "r²SCAN+rVV10": 672.7, "r²SCAN": 608.7, "PBEsol": 584.7, "LDA": 658.9, "one-shot HSE06": 589.0, "HSE06": 588.3}, {"member": "polar orthorhombic (Pca2₁), (110)", "r²SCAN+rVV10": 639.6, "r²SCAN": 574.5, "PBEsol": 563.3, "LDA": 647.6, "one-shot HSE06": 566.9, "HSE06": 566.5}, {"member": "tetragonal (P4₂/nmc), (100)", "note": "It has left its phase, as it was cut.", "r²SCAN+rVV10": 593.4, "r²SCAN": 519.7, "PBEsol": 501.0, "LDA": 589.3, "one-shot HSE06": 503.9, "HSE06": 502.5}, {"member": "tetragonal (P4₂/nmc), (112)", "note": "A film that we count as having left this phase is 0.13 J/m² lower in r²SCAN+rVV10. Any faces with which it leaves its phase are passed over, so its faces needn't be those that it has at other thicknesses.", "r²SCAN+rVV10": 667.6, "r²SCAN": 608.3, "PBEsol": 579.4, "LDA": 643.3, "one-shot HSE06": 593.6, "HSE06": 592.7}], "agreement": {"margin": 3.0, "all methods": {"on_each_member's_sign": {"agree": 8, "disagree": 0}, "on_each_pair's_order": {"agree": 25, "disagree": 2, "too_close_to_tell": 1}}, "r²SCAN against r²SCAN+rVV10": {"on_each_member's_sign": {"agree": 8, "disagree": 0}, "on_each_pair's_order": {"agree": 27, "disagree": 0, "too_close_to_tell": 1}, "mean_difference": -68.9, "mean_absolute_difference_as_percent_of_the_mean_size": 11.5, "mean_absolute_difference_in_changes_between_members_as_percent_of_their_mean_size": 14.7}, "PBEsol against r²SCAN+rVV10": {"on_each_member's_sign": {"agree": 8, "disagree": 0}, "on_each_pair's_order": {"agree": 28, "disagree": 0}, "mean_difference": -87.0, "mean_absolute_difference_as_percent_of_the_mean_size": 14.4, "mean_absolute_difference_in_changes_between_members_as_percent_of_their_mean_size": 12.6}, "LDA against r²SCAN+rVV10": {"on_each_member's_sign": {"agree": 8, "disagree": 0}, "on_each_pair's_order": {"agree": 26, "disagree": 1, "too_close_to_tell": 1}, "mean_difference": -4.24, "mean_absolute_difference_as_percent_of_the_mean_size": 1.2, "mean_absolute_difference_in_changes_between_members_as_percent_of_their_mean_size": 17.8}, "one-shot HSE06 against r²SCAN+rVV10": {"on_each_member's_sign": {"agree": 8, "disagree": 0}, "on_each_pair's_order": {"agree": 27, "disagree": 1}, "mean_difference": -85.0, "mean_absolute_difference_as_percent_of_the_mean_size": 14.1, "mean_absolute_difference_in_changes_between_members_as_percent_of_their_mean_size": 24.5}, "HSE06 against r²SCAN+rVV10": {"on_each_member's_sign": {"agree": 8, "disagree": 0}, "on_each_pair's_order": {"agree": 27, "disagree": 1}, "mean_difference": -85.8, "mean_absolute_difference_as_percent_of_the_mean_size": 14.3, "mean_absolute_difference_in_changes_between_members_as_percent_of_their_mean_size": 24.8}}}, {"quantity": "the film's gap, in eV", "methods_and_checks": ["Single points, in VASP unless another code is named, on r²SCAN+rVV10 structures that the learned potential PET-MAD searched, at 0 K with static nuclei. One-shot HSE06 is HSE06's energy and levels on r²SCAN+rVV10's orbitals, without self-consistency. The crystals' ionisation energies in HSE06, one-shot or self-consistent, against 9 from photoemission on oxides and GaN: 7% off on average (our mark is 10%), and 3 are too large in size; the changes between them are 71% off (mark 50%), and 24 of 27 go the right way. This missed our marks. A search with twice the effort, from another seed, found a lower form, by over 0.02 J/m², in 0 of 40 bare films that keep their phase. The largest gain was 0.00 J/m², or 0% of their mean surface energy. The records give the forms so found, but a film with no such start may have missed as much. One-shot gaps are wider than self-consistent ones by 10% in TiO2, 32% in CeO2, and within 5% of them in our other compounds that had both."], "members": [{"member": "monoclinic (P2₁/c), (-101)", "r²SCAN+rVV10": 4.41, "one-shot HSE06": 5.61, "HSE06": 5.49}, {"member": "monoclinic (P2₁/c), (011)", "r²SCAN+rVV10": 4.09, "one-shot HSE06": 5.26, "HSE06": 5.14}, {"member": "monoclinic (P2₁/c), (110)", "r²SCAN+rVV10": 4.22, "one-shot HSE06": 5.35, "HSE06": 5.2}, {"member": "polar orthorhombic (Pca2₁), (011)", "note": "It has left its phase, as it was cut.", "r²SCAN+rVV10": 4.26, "one-shot HSE06": 5.45, "HSE06": 5.33}, {"member": "polar orthorhombic (Pca2₁), (101)", "note": "A film that we count as having left this phase is 0.12 J/m² lower in r²SCAN+rVV10. Its faces have over 11 μC/cm² of uncancelled charge. Any faces with which it leaves its phase are passed over, so its faces needn't be those that it has at other thicknesses. It may be partway to the tetragonal (P4₂/nmc) phase, whose crystal, turned and evenly strained, fits its middle better than its own does: the atoms are a root-mean-square 0.27 Å off, against 0.38.", "r²SCAN+rVV10": 3.53, "one-shot HSE06": 4.71, "HSE06": 4.52}, {"member": "polar orthorhombic (Pca2₁), (110)", "r²SCAN+rVV10": 4.15, "one-shot HSE06": 5.35, "HSE06": 5.23}, {"member": "tetragonal (P4₂/nmc), (100)", "note": "It has left its phase, as it was cut.", "r²SCAN+rVV10": 4.19, "one-shot HSE06": 5.4, "HSE06": 5.28}, {"member": "tetragonal (P4₂/nmc), (112)", "note": "A film that we count as having left this phase is 0.13 J/m² lower in r²SCAN+rVV10. Any faces with which it leaves its phase are passed over, so its faces needn't be those that it has at other thicknesses.", "r²SCAN+rVV10": 4.03, "one-shot HSE06": 5.17, "HSE06": 5.06}], "agreement": {"margin": 0.05, "all methods": {"on_each_member's_sign": {"agree": 8, "disagree": 0}, "on_each_pair's_order": {"agree": 23, "disagree": 0, "too_close_to_tell": 5}}, "one-shot HSE06 against r²SCAN+rVV10": {"on_each_member's_sign": {"agree": 8, "disagree": 0}, "on_each_pair's_order": {"agree": 23, "disagree": 0, "too_close_to_tell": 5}, "mean_difference": 1.18, "mean_absolute_difference_as_percent_of_the_mean_size": 28.6, "mean_absolute_difference_in_changes_between_members_as_percent_of_their_mean_size": 12.4}, "HSE06 against r²SCAN+rVV10": {"on_each_member's_sign": {"agree": 8, "disagree": 0}, "on_each_pair's_order": {"agree": 23, "disagree": 0, "too_close_to_tell": 5}, "mean_difference": 1.05, "mean_absolute_difference_as_percent_of_the_mean_size": 25.5, "mean_absolute_difference_in_changes_between_members_as_percent_of_their_mean_size": 18.0}}}, {"quantity": "the crystal's ionisation energy through the film's faces, as their mean, in eV", "methods_and_checks": ["Single points, in VASP unless another code is named, on r²SCAN+rVV10 structures that the learned potential PET-MAD searched, at 0 K with static nuclei. One-shot HSE06 is HSE06's energy and levels on r²SCAN+rVV10's orbitals, without self-consistency. The crystals' ionisation energies in HSE06, one-shot or self-consistent, against 9 from photoemission on oxides and GaN: 7% off on average (our mark is 10%), and 3 are too large in size; the changes between them are 71% off (mark 50%), and 24 of 27 go the right way. This missed our marks. A search with twice the effort, from another seed, found a lower form, by over 0.02 J/m², in 0 of 40 bare films that keep their phase. The largest gain was 0.00 J/m², or 0% of their mean surface energy. The records give the forms so found, but a film with no such start may have missed as much. One-shot gaps are wider than self-consistent ones by 10% in TiO2, 32% in CeO2, and within 5% of them in our other compounds that had both."], "members": [{"member": "monoclinic (P2₁/c), (-101)", "r²SCAN+rVV10": 6.54, "one-shot HSE06": 7.27, "HSE06": 7.17}, {"member": "monoclinic (P2₁/c), (011)", "r²SCAN+rVV10": 6.2, "one-shot HSE06": 6.92, "HSE06": 6.85}, {"member": "monoclinic (P2₁/c), (110)", "r²SCAN+rVV10": 6.09, "one-shot HSE06": 6.82, "HSE06": 6.73}, {"member": "polar orthorhombic (Pca2₁), (011)", "note": "It has left its phase, as it was cut."}, {"member": "polar orthorhombic (Pca2₁), (101)", "note": "A film that we count as having left this phase is 0.12 J/m² lower in r²SCAN+rVV10. Its faces have over 11 μC/cm² of uncancelled charge. Any faces with which it leaves its phase are passed over, so its faces needn't be those that it has at other thicknesses. It may be partway to the tetragonal (P4₂/nmc) phase, whose crystal, turned and evenly strained, fits its middle better than its own does: the atoms are a root-mean-square 0.27 Å off, against 0.38."}, {"member": "polar orthorhombic (Pca2₁), (110)", "r²SCAN+rVV10": 6.13, "one-shot HSE06": 6.87, "HSE06": 6.8}, {"member": "tetragonal (P4₂/nmc), (100)", "note": "It has left its phase, as it was cut."}, {"member": "tetragonal (P4₂/nmc), (112)", "note": "A film that we count as having left this phase is 0.13 J/m² lower in r²SCAN+rVV10. Any faces with which it leaves its phase are passed over, so its faces needn't be those that it has at other thicknesses.", "r²SCAN+rVV10": 6.07, "one-shot HSE06": 6.8, "HSE06": 6.74}], "agreement": {"margin": 0.05, "all methods": {"on_each_member's_sign": {"agree": 5, "disagree": 0}, "on_each_pair's_order": {"agree": 7, "disagree": 0, "too_close_to_tell": 3}}, "one-shot HSE06 against r²SCAN+rVV10": {"on_each_member's_sign": {"agree": 5, "disagree": 0}, "on_each_pair's_order": {"agree": 7, "disagree": 0, "too_close_to_tell": 3}, "mean_difference": 0.73, "mean_absolute_difference_as_percent_of_the_mean_size": 11.8, "mean_absolute_difference_in_changes_between_members_as_percent_of_their_mean_size": 3.8}, "HSE06 against r²SCAN+rVV10": {"on_each_member's_sign": {"agree": 5, "disagree": 0}, "on_each_pair's_order": {"agree": 7, "disagree": 0, "too_close_to_tell": 3}, "mean_difference": 0.652, "mean_absolute_difference_as_percent_of_the_mean_size": 10.5, "mean_absolute_difference_in_changes_between_members_as_percent_of_their_mean_size": 10.5}}}, {"quantity": "the mean surface stress, in N/m", "methods_and_checks": ["Single points, in VASP unless another code is named, on r²SCAN+rVV10 structures that the learned potential PET-MAD searched, at 0 K with static nuclei. One-shot HSE06 is HSE06's energy and levels on r²SCAN+rVV10's orbitals, without self-consistency. It hasn't been checked against measurements. A search with twice the effort, from another seed, found a lower form, by over 0.02 J/m², in 0 of 40 bare films that keep their phase. The largest gain was 0.00 J/m², or 0% of their mean surface energy. The records give the forms so found, but a film with no such start may have missed as much."], "members": [{"member": "monoclinic (P2₁/c), (-101)", "r²SCAN+rVV10": -1.86}, {"member": "monoclinic (P2₁/c), (011)", "r²SCAN+rVV10": -0.92}, {"member": "monoclinic (P2₁/c), (110)", "r²SCAN+rVV10": -0.05}, {"member": "polar orthorhombic (Pca2₁), (011)", "note": "It has left its phase, as it was cut."}, {"member": "polar orthorhombic (Pca2₁), (101)", "note": "A film that we count as having left this phase is 0.12 J/m² lower in r²SCAN+rVV10. Its faces have over 11 μC/cm² of uncancelled charge. Any faces with which it leaves its phase are passed over, so its faces needn't be those that it has at other thicknesses. It may be partway to the tetragonal (P4₂/nmc) phase, whose crystal, turned and evenly strained, fits its middle better than its own does: the atoms are a root-mean-square 0.27 Å off, against 0.38."}, {"member": "polar orthorhombic (Pca2₁), (110)", "r²SCAN+rVV10": -0.82}, {"member": "tetragonal (P4₂/nmc), (100)", "note": "It has left its phase, as it was cut."}, {"member": "tetragonal (P4₂/nmc), (112)", "note": "A film that we count as having left this phase is 0.13 J/m² lower in r²SCAN+rVV10. Any faces with which it leaves its phase are passed over, so its faces needn't be those that it has at other thicknesses.", "r²SCAN+rVV10": -1.76}]}, {"quantity": "the vacuum's level beside the polarisation's negative face, over that beside its positive one, in eV", "methods_and_checks": ["Single points, in VASP unless another code is named, on r²SCAN+rVV10 structures that the learned potential PET-MAD searched, at 0 K with static nuclei. One-shot HSE06 is HSE06's energy and levels on r²SCAN+rVV10's orbitals, without self-consistency. It hasn't been checked against measurements. A search with twice the effort, from another seed, found a lower form, by over 0.02 J/m², in 0 of 40 bare films that keep their phase. The largest gain was 0.00 J/m², or 0% of their mean surface energy. The records give the forms so found, but a film with no such start may have missed as much."], "members": [{"member": "polar orthorhombic (Pca2₁), (011)", "note": "It has left its phase, as it was cut.", "r²SCAN+rVV10": 0.0, "r²SCAN": 0.0, "PBEsol": 0.0, "LDA": 0.0}, {"member": "polar orthorhombic (Pca2₁), (101)", "note": "A film that we count as having left this phase is 0.12 J/m² lower in r²SCAN+rVV10. Its faces have over 11 μC/cm² of uncancelled charge. Any faces with which it leaves its phase are passed over, so its faces needn't be those that it has at other thicknesses. It may be partway to the tetragonal (P4₂/nmc) phase, whose crystal, turned and evenly strained, fits its middle better than its own does: the atoms are a root-mean-square 0.27 Å off, against 0.38.", "r²SCAN+rVV10": 0.89, "r²SCAN": 0.9, "PBEsol": 0.8, "LDA": 0.8}], "agreement": {"margin": 0.05, "all methods": {"on_each_member's_sign": {"agree": 1, "disagree": 0, "too_close_to_tell": 1}, "on_each_pair's_order": {"agree": 1, "disagree": 0}}, "r²SCAN against r²SCAN+rVV10": {"on_each_member's_sign": {"agree": 1, "disagree": 0, "too_close_to_tell": 1}, "on_each_pair's_order": {"agree": 1, "disagree": 0}, "mean_difference": 0.005, "mean_absolute_difference_as_percent_of_the_mean_size": 1.1, "mean_absolute_difference_in_changes_between_members_as_percent_of_their_mean_size": 1.1}, "PBEsol against r²SCAN+rVV10": {"on_each_member's_sign": {"agree": 1, "disagree": 0, "too_close_to_tell": 1}, "on_each_pair's_order": {"agree": 1, "disagree": 0}, "mean_difference": -0.045, "mean_absolute_difference_as_percent_of_the_mean_size": 10.1, "mean_absolute_difference_in_changes_between_members_as_percent_of_their_mean_size": 10.1}, "LDA against r²SCAN+rVV10": {"on_each_member's_sign": {"agree": 1, "disagree": 0, "too_close_to_tell": 1}, "on_each_pair's_order": {"agree": 1, "disagree": 0}, "mean_difference": -0.045, "mean_absolute_difference_as_percent_of_the_mean_size": 10.1, "mean_absolute_difference_in_changes_between_members_as_percent_of_their_mean_size": 10.1}}}, {"quantity": "the polar shift in the film's middle, as a percentage of the crystal's", "methods_and_checks": ["Single points, in VASP unless another code is named, on r²SCAN+rVV10 structures that the learned potential PET-MAD searched, at 0 K with static nuclei. One-shot HSE06 is HSE06's energy and levels on r²SCAN+rVV10's orbitals, without self-consistency. It hasn't been checked against measurements. A search with twice the effort, from another seed, found a lower form, by over 0.02 J/m², in 0 of 40 bare films that keep their phase. The largest gain was 0.00 J/m², or 0% of their mean surface energy. The records give the forms so found, but a film with no such start may have missed as much."], "members": [{"member": "polar orthorhombic (Pca2₁), (011)", "note": "It has left its phase, as it was cut."}, {"member": "polar orthorhombic (Pca2₁), (101)", "note": "A film that we count as having left this phase is 0.12 J/m² lower in r²SCAN+rVV10. Its faces have over 11 μC/cm² of uncancelled charge. Any faces with which it leaves its phase are passed over, so its faces needn't be those that it has at other thicknesses. It may be partway to the tetragonal (P4₂/nmc) phase, whose crystal, turned and evenly strained, fits its middle better than its own does: the atoms are a root-mean-square 0.27 Å off, against 0.38.", "r²SCAN+rVV10": 23.0}, {"member": "polar orthorhombic (Pca2₁), (110)", "r²SCAN+rVV10": 103.0}]}]}